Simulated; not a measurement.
{"formula": "MgSeO4·H2O", "space_group": "C2/c", "property": "large polarons", "method": {"name": "r²SCAN, by Fröhlich's model and Feynman's solution of it, from the band masses, the Born charges and the vibrations at Γ", "program": "dft", "known_error": "In our tests on six simple semiconductors and halides, the electrons' coupling lay within 20% of the value that follows from measurements in five (listed by Devreese, arXiv:cond-mat/0004497) and was half of it in CuCl (whose measured phonon we took from memory), and holes, edges of d or f bands and compounds of Pb, Bi or Po weren't tested."}, "notes": ["Spin–orbit coupling is left out. Where an edge is made of the levels of Se, other than s levels, it can change that carrier's mass severalfold, and the other values change with the mass.", "Masses are in electron masses, at the polar phonons' energy from each band edge, and α is the Fröhlich coupling. The model leaves out short-range forces, which can trap a carrier whatever its α.", "The remaining notes are on the crystal's structure and ground state.", "The gap in r²SCAN is typically 20 to 30% too narrow, by our tests."], "caution": "Some of these results are doubtful; see the notes after them.", "values": {"electron_frohlich_coupling": 2.3, "electron_polaron_binding_meV": 169, "electron_polaron_mass_m_e": 0.86, "hole_frohlich_coupling": 5.87, "hole_polaron_binding_meV": null, "hole_polaron_mass_m_e": null, "mean_longitudinal_polar_phonon_meV": 71}, "structure": {"cell": {"a": 6.954, "b": 8.146, "c": 7.629, "beta": 116.55}, "sites": [["Mg", "4c", 0.25, 0.25, 0], ["H", "8f", 0.0807, 0.0514, 0.7026], ["Se", "4e", 0, 0.4162, 0.25], ["O", "4e", 0, 0.8759, 0.25], ["O", "8f", 0.0176, 0.3029, 0.0815], ["O", "8f", 0.2165, 0.4669, 0.8496]], "relaxed_in": "r²SCAN", "starting_structure": "a calculated one from the Materials Project"}, "ground_state": {"method": "r²SCAN", "program": "dft", "energy_above_hull_meV_per_atom": 0, "magnetic_order": "none"}, "notes_on_the_results": {"notes": ["ε∞ is 2.59 and ε₀ is 5.82, and 1/ε∞ − 1/ε₀, as a mean over directions, is 0.214. The longitudinal polar modes that screen most lie between 37 and 124 meV. One mean stands for them only roughly.", "Electrons, at Γ: the conductivity mass is 0.55, and α uses ⟨√m⟩² = 0.55. Summed over the polar modes, α is 2.30, and with a mean phonon of 71 meV the length √(ħ/2mω) is 9.8 Å. The polaron is bound by 169 meV, and its mass is 0.86.", "Holes, at Γ: the conductivity mass is 3.4, and α uses ⟨√m⟩² = 3.6. Summed over the polar modes, α is 5.87, and with a mean phonon of 71 meV the length √(ħ/2mω) is 3.9 Å. The polaron is bound by 464 meV, and its mass is 23. The polaron's binding and mass count as no value, since so strongly coupled a carrier may well trap itself and hop, which a large polaron's model doesn't describe."]}, "run_times": {"this_property": ["r²SCAN DFPT Γ-point phonons, permittivity and Born charges with their ground state (18 atoms, 48 k-points, further k-points of its own for the field's response): 25 s on 16 vCPUs (AMD EPYC).", "r²SCAN single point with band energies (18 atoms, 48 k-points, bands at 105 k-points): 8 s on 16 vCPUs (AMD EPYC).", "Together these used 8.8 vCPU-minutes."]}}